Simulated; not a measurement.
{"series": "Loss of NMe2 from Ge(NMe2)ₙ(OiPr)₄₋ₙ as a radical, in the gas", "what_changes": "the number of NMe2 ligands, n", "about": "These values are gathered from the members' own records, and the series may have further members that aren't given here. A pair of members is compared in the methods that have both. The methods disagree on it if two put it in opposite orders, each by more than any stated margin, and it's otherwise too close to tell if one is within that margin. Signs are counted likewise. A percentage is null where the mean size is within the margin. Agreement between methods doesn't show that they're right.", "quantities": [{"quantity": "the reaction's enthalpy at 298 K, in kJ/mol", "methods_and_checks": ["Single points, in Gaussian bases, on PBE0-D3(BJ) structures, with shared vibrational and spin–orbit terms. CCSD(T) is in a triple-zeta basis, with MP2's correction to quadruple zeta. A member may never have been made. The check that follows covers only the members that are marked as within it. On 36 measured main-group bond enthalpies (nearly all to H, halogens or alkyls, and none of them to Ga or In), ωB97M-V is off by a mean of 10 kJ/mol (3.1%), and passes the marks that were set beforehand."], "members": [{"member": "Ge(NMe2)(OiPr)3", "ωB97M-V": 319.2, "PBE0-D3(BJ)": 303.1, "r²SCAN-D4": 283.3, "ωB97M(2)": 328.9}, {"member": "Ge(NMe2)2(OiPr)2", "ωB97M-V": 313.6, "PBE0-D3(BJ)": 295.1, "r²SCAN-D4": 270.6, "ωB97M(2)": 323.6, "CCSD(T)": 328.3}, {"member": "Ge(NMe2)3(OiPr)", "ωB97M-V": 311.1, "PBE0-D3(BJ)": 291.4, "r²SCAN-D4": 266.5, "ωB97M(2)": 319.9, "CCSD(T)": 323.5}, {"member": "Ge(NMe2)4", "ωB97M-V": 305.3, "PBE0-D3(BJ)": 283.3, "r²SCAN-D4": 257.6, "ωB97M(2)": 313.8, "CCSD(T)": 316.0}], "agreement": {"margin": 4.0, "all methods": {"on_each_member's_sign": {"agree": 4, "disagree": 0}, "on_each_pair's_order": {"agree": 5, "disagree": 0, "too_close_to_tell": 1}}, "PBE0-D3(BJ) against ωB97M-V": {"on_each_member's_sign": {"agree": 4, "disagree": 0}, "on_each_pair's_order": {"agree": 5, "disagree": 0, "too_close_to_tell": 1}, "mean_difference": -19.1, "mean_absolute_difference_as_percent_of_the_mean_size": 6.1, "mean_absolute_difference_in_changes_between_members_as_percent_of_their_mean_size": 42.8}, "r²SCAN-D4 against ωB97M-V": {"on_each_member's_sign": {"agree": 4, "disagree": 0}, "on_each_pair's_order": {"agree": 5, "disagree": 0, "too_close_to_tell": 1}, "mean_difference": -42.8, "mean_absolute_difference_as_percent_of_the_mean_size": 13.7, "mean_absolute_difference_in_changes_between_members_as_percent_of_their_mean_size": 83.7}, "ωB97M(2) against ωB97M-V": {"on_each_member's_sign": {"agree": 4, "disagree": 0}, "on_each_pair's_order": {"agree": 5, "disagree": 0, "too_close_to_tell": 1}, "mean_difference": 9.25, "mean_absolute_difference_as_percent_of_the_mean_size": 3.0, "mean_absolute_difference_in_changes_between_members_as_percent_of_their_mean_size": 12.2}, "CCSD(T) against ωB97M-V": {"on_each_member's_sign": {"agree": 3, "disagree": 0}, "on_each_pair's_order": {"agree": 2, "disagree": 0, "too_close_to_tell": 1}, "mean_difference": 12.6, "mean_absolute_difference_as_percent_of_the_mean_size": 4.1, "mean_absolute_difference_in_changes_between_members_as_percent_of_their_mean_size": 48.2}}}, {"quantity": "the length of the bond that breaks, in Å", "methods_and_checks": ["Relaxed in PBE0-D3(BJ), in the DFT code. On 33 measured gas-phase bond lengths, PBE0-D3(BJ) is off by a mean of 0.009 Å (0.5%), and passes the marks that were set beforehand."], "members": [{"member": "Ge(NMe2)(OiPr)3", "PBE0-D3(BJ)": 1.8}, {"member": "Ge(NMe2)2(OiPr)2", "PBE0-D3(BJ)": 1.801}, {"member": "Ge(NMe2)3(OiPr)", "PBE0-D3(BJ)": 1.827}, {"member": "Ge(NMe2)4", "PBE0-D3(BJ)": 1.831}]}]}